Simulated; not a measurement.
{"material": "amorphous Ta₅₁Ti₄₉ oxide", "nominal_atomic_percent": {"O": 69.28, "Ta": 15.67, "Ti": 15.05}, "how_its_cells_were_made": "The learned potential PET-MAD-S 1.6 cooled 6 melts of about 102 atoms (starting temperature 3700 to 4200 K) at 81 to 93 K/ps, with its pressure corrected to DFT's, to 45% of their starting temperature, and then to 300 K in a few ps. VASP, in r²SCAN+rVV10 without spin, then relaxed each glass's atoms and volume at 0 K. Springs kept the hot anions from pairing. So fast a quench leaves more disorder than a real glass has, and the composition may really crystallise or unmix.", "cell": "Number 2 of 6. One cell's values scatter about the glass's.", "atoms_in_the_cell": {"O": 70, "Ta": 16, "Ti": 15}, "structure": {"method": "A learned potential's quench, last relaxed in r²SCAN+rVV10 by our DFT code.", "cubic_cell_side_angstrom": 10.947, "positions_angstrom": {"O": [[9.92, 5.89, 9.76], [1.94, 3.34, 0.8], [8.65, 2.43, 2.84], [6.76, 3.09, 5.15], [10.59, 9.15, 8.7], [10.02, 3.08, 9.59], [3.52, 6.16, 9.69], [2.25, 7.55, 7.76], [10.74, 6.55, 7.5], [0.76, 4.46, 6.74], [1.11, 4.26, 9.24], [8.14, 7.9, 7.87], [2.79, 2.17, 9.77], [10.02, 10.17, 3.82], [2.12, 7.89, 0.08], [6.72, 4.39, 2.73], [0.93, 0.9, 8.92], [9.35, 3.84, 7.08], [3.03, 0.77, 2.44], [5.47, 3.8, 7.37], [8.21, 6.31, 3.18], [0.3, 9.71, 0.52], [9.87, 1.72, 5.57], [4.14, 9.38, 0.9], [4.7, 0.83, 8.54], [6.53, 10.68, 1.15], [1.79, 10.87, 5.04], [2.66, 10.33, 7.43], [1.11, 9.5, 2.86], [8.99, 10.91, 1.54], [7.56, 2.18, 0.35], [6.8, 8.45, 4.99], [4.62, 1.38, 0.51], [3.14, 5.11, 7.19], [6.13, 7.84, 10.34], [7.61, 5.82, 0.63], [10.78, 7.1, 1.62], [5.5, 0.64, 5.98], [9.1, 0.54, 9.57], [7.34, 5.51, 6.13], [0.14, 1.21, 0.39], [9.75, 4.49, 4.38], [3.75, 7.82, 5.56], [4.98, 10.1, 3.58], [0.48, 1.35, 2.94], [6.82, 8.19, 1.83], [1.34, 3.02, 4.78], [2.14, 5.57, 4.95], [5.47, 9.31, 7.02], [10.34, 9.83, 6.22], [9.77, 4.69, 1.39], [5.63, 6.53, 8.04], [6.85, 9.98, 9.28], [4.37, 3.71, 2.1], [4.82, 3.99, 10.07], [5.55, 6.6, 3.72], [7.75, 10.49, 6.5], [2.82, 2.39, 6.96], [7.36, 1.8, 7.9], [4.68, 6.48, 1.09], [9.34, 7.55, 5.49], [7.59, 0.11, 3.99], [4.26, 8.68, 9.03], [8.8, 8.29, 0.02], [1.02, 7.86, 5.45], [4.36, 4.68, 4.74], [7.59, 4.06, 8.9], [5.88, 1.6, 2.81], [3.74, 2.36, 4.5], [2.64, 7.25, 2.81]], "Ta": [[4.53, 5.08, 8.46], [8.71, 4.28, 2.82], [10.7, 10.65, 9.82], [2.06, 1.38, 3.93], [5.43, 3.18, 3.78], [9.39, 6.48, 0.43], [9.06, 0.08, 5.28], [6.31, 6.4, 1.94], [7.75, 6.89, 4.94], [3.93, 7.7, 10.68], [0.98, 2.6, 10.29], [8.21, 2.43, 9.56], [3.67, 6.57, 4.23], [6.37, 8.33, 8.42], [3.86, 3.05, 0.44], [4.67, 10.87, 1.85]], "Ti": [[0.63, 9.45, 4.75], [7.2, 3.81, 6.91], [2.86, 3.81, 5.7], [6.18, 10.22, 4.94], [1.5, 6.4, 6.6], [3.49, 8.79, 7.3], [9.85, 8.18, 7.27], [10.52, 3.47, 5.65], [6.19, 0.36, 7.64], [2.94, 1.1, 8.16], [1.32, 8.07, 1.69], [10.55, 4.72, 8.38], [10.76, 10.86, 1.98], [7.2, 9.14, 0.25], [7.64, 1.14, 1.93]]}}, "density": {"method": "The volume that VASP's r²SCAN+rVV10 gave after the learned potential's quench.", "known_error": "It was 4% from the measured density (root mean square) in 45 oxide glasses and dense films.", "g_per_cm3": 5.99}, "thermal_conductivity": {"method": "Calculated by the harmonic theory of Allen and Feldman, in r²SCAN+rVV10 without spin, by our plane-wave PAW DFT code. That relaxed the cell's atoms again at its volume, to 0.003 eV/Å, and found its force constants by perturbation theory, at 500 eV and Γ. They were interpolated to 4×4×4 wavevectors, with the long-ranged forces of the Born charges. A mode's diffusivity sums its couplings to the others by the heat flux, and we gave that sum's delta function a Gaussian's standard deviation of 1.1 meV, which is four spacings of the lower half of the modes. The modes have Bose–Einstein statistics, and the structure is frozen at every temperature. Anharmonicity, the long free paths of sound waves, any electrons' heat and a film's interfaces are left out.", "known_error": "It usually reads low, and it failed its check on films. For about 55 bulk oxide glasses at room temperature, it gave a median 0.8 of the measured value, and 0.65 to 1.1 for eight in ten. About a quarter of those were measured as diffusivities, which we multiplied by our own heat capacities. For 19 oxide and nitride films the median was 0.8 too, but that range was 0.5 to 1.6, and it predicted the changes between one laboratory's films no better than assuming none. In–Zn and In–Ga–Zn oxides read 0.45 to 0.75, and no oxide of Hf or Zr could be checked. Other temperatures are nearly unchecked, and the cold values can be much lower still, as Si₃N₄'s was at 100 K.", "at_300_k_w_per_m_k": 0.771, "along_x_y_and_z_at_300_k_w_per_m_k": [0.741, 0.795, 0.778], "by_temperature_w_per_m_k": {"100 K": 0.37, "150 K": 0.52, "200 K": 0.63, "250 K": 0.711, "300 K": 0.771, "400 K": 0.85, "500 K": 0.896, "600 K": 0.925}}, "dielectric_response": {"method": "Perturbation theory in r²SCAN+rVV10 by our DFT code, on a shifted 2×2×2 mesh, with the ions' part from the harmonic modes at Γ. One soft mode can dominate that part in a cell.", "known_error": "These weren't themselves checked against measurements. In 356 oxide cells both constants were a median 2% above those of a method in VASP, whose static constant erred by about 25% against measured oxides. That one was 1.6 to 1.8 times too high for five of nine films with much La or Zr, and only 0.4 to 0.6 of the four highest measured constants, those of Nb₂O₅, SrTa₂O₆, LaLuO₃ and a bismuth borate.", "electronic_dielectric_constant": 4.74, "static_dielectric_constant": 21.9, "mean_born_charges_e": {"O": -2.55, "Ta": 6.1, "Ti": 5.38}}, "run_times": ["r²SCAN+rVV10 relaxation, perturbation theory with a field and Allen–Feldman sums in our DFT code (101 atoms): 609 s on 16 vCPUs (AMD EPYC)."]}